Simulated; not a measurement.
{"reaction": "Hf(NMe2)3(StBu) → Hf(NMe2)3(SH) + Me2C=CH2", "what": "Loss of an alkene from StBu in (tert-butanethiolato)tris(dimethylamido)hafnium, in the gas", "ligands": {"NMe2": "dimethylamido", "StBu": "tert-butanethiolato", "SH": "sulfanyl"}, "about": "Each species is calculated as one uncharged molecule in vacuum, in its lowest form found, whatever its form in a real solid, liquid or vapour. Molecules are chosen to fill series, and some have never been made.", "series": ["Loss of an alkene from StBu in M(NMe2)3(StBu), in the gas", "Loss of an alkene from X in Hf(NMe2)3X, in the gas"], "method": {"program": "The DFT code, in Gaussian basis sets, with all electrons and scalar relativity (X2C).", "structures": "Shapes, conformers and spins were searched with the learned potential OrbMol-v2. The lowest few of each spin were then relaxed in PBE0-D3(BJ), which also gave the harmonic vibrations. That used x2c-TZVPPall on C and H, and the energies' basis on other atoms.", "energies": "Single points on those structures, each with a search for lower electronic states, in x2c-TZVPPall (quadruple zeta from K on) with added diffuse functions, and with no counterpoise correction. Open shells are unrestricted, and so is a singlet where that lowers it. Each species has the spin that is lowest in ωB97M-V, which is the main method. ωB97M(2) is a double hybrid.", "CCSD(T)": "On restricted Hartree–Fock orbitals, in x2c-TZVPPall, plus MP2's change on going to x2c-QZVPPall with added diffuse functions. Hf to Hg instead have cc-pwCVTZ-PP and cc-pwCVQZ-PP, with core potentials. The valence is correlated, with any shells just under it, and the rest is frozen. It isn't extrapolated to a complete basis.", "thermal_terms": "An ideal gas at 1 bar, of rigid rotors with PBE0-D3(BJ)'s unscaled harmonic vibrations. The entropy of modes under about 100 cm⁻¹ is damped by Grimme's formula. Only one conformer counts, so entropies and free energies of floppy molecules are rough. All the methods share these terms, and the spin–orbit shift.", "charges_and_bond_orders": "Intrinsic charges and spin populations come from the DFT code's own form of intrinsic atomic orbitals, and bond orders are Wiberg–Mayer indices in similar orbitals.", "spin_orbit_coupling": "Its shift is that of self-consistent two-component PBE0, in a triple-zeta basis with spin–orbit core potentials on heavy atoms. A light degenerate radical has its first-order lowering instead, and a free F, Cl or Br atom has its hydride's shift plus that lowering (an atom's from the DFT code's built-in PBE atom)."}, "check_against_measurements": "This kind of step is unchecked, as the check had no such case. On 16 measured enthalpies of reductive elimination (of H2, CH4, SiH4 or a halogen, mostly from groups 13 and 14), ωB97M-V is off by a mean of 11 kJ/mol (3.7%), and passes the marks that were set beforehand.", "check_of_the_search": "Of 139 random reactions that were searched again, with 2.5 times the effort and other random starts, 0 of 263 species and 2 of 32 saddles came out over 4 kJ/mol lower. The largest fall in a barrier was 41 kJ/mol (13%). The reaction enthalpies moved by a mean of 0.1 kJ/mol (0.04%). That leaves out 1 whose repeat hadn't ended.", "products_less_reactants": {"enthalpy_at_298_K_kJ_per_mol": {"ωB97M-V": 64.2, "PBE0-D3(BJ)": 71.7, "r²SCAN-D4": 62.7, "ωB97M(2)": 67.9, "CCSD(T)": 64.3}, "agreement": "The 5 values agree on its sign. They span 9 kJ/mol, or 14% of ωB97M-V's.", "its_parts_kJ_per_mol": {"ωB97M-V electronic energy": 79.6, "spin–orbit shift": 0.1, "PBE0-D3(BJ) zero-point energy": -18.2, "heating to 298 K": 2.7}, "PBE0-D3(BJ)_entropy_at_298_K_J_per_mol_K": 199, "ωB97M-V_Gibbs_energy_at_1_bar_kJ_per_mol": {"298 K": 5, "500 K": -37, "700 K": -79}, "D3(BJ)_dispersion's_part_of_PBE0's_value_kJ_per_mol": 26.1}, "barrier": {"path": "One step, in the reactant's spin, in which a hydrogen moves from the alkyl group's second carbon to the ligand's donor atom, whose bond to that group breaks. No other mechanism was searched, and one may be faster.", "search": "It's the lowest found in 48 tries with the learned potential OrbMol-v2, refined in PBE0-D3(BJ). It was followed downhill to both sides in PBE0-D3(BJ) too.", "check_against_measurements": "This kind of step is unchecked, as the check had no such case. A check on 9 measured activation energies (of β-hydride elimination from alkyls of B, Al and Ga, and of the decay of SiH4, Si2H6 and GeH4) missed its marks, as only 5 gave a saddle in PBE0. With ωB97M-V added for such saddles, 9 of the same cases give one, and ωB97M-V is off by a mean of 10 kJ/mol (6.3%), and most on Si2H6, whose saddle lies under its products. Its changes between like molecules are 83% off, and too few are clear for a verdict.", "from_the_separate_reactants_to_the_saddle_without_tunnelling": {"enthalpy_at_298_K_kJ_per_mol": {"ωB97M-V": 222.1, "PBE0-D3(BJ)": 206.5, "r²SCAN-D4": 188.1, "ωB97M(2)": 228.8, "CCSD(T)": 230.3}, "agreement": "The 5 values agree on its sign. They span 42 kJ/mol, or 19% of ωB97M-V's.", "its_parts_kJ_per_mol": {"ωB97M-V electronic energy": 240.1, "spin–orbit shift": 0.0, "PBE0-D3(BJ) zero-point energy": -19.8, "heating to 298 K": 1.9}, "PBE0-D3(BJ)_entropy_at_298_K_J_per_mol_K": 23, "ωB97M-V_Gibbs_energy_at_1_bar_kJ_per_mol": {"298 K": 215, "500 K": 211, "700 K": 208}, "D3(BJ)_dispersion's_part_of_PBE0's_value_kJ_per_mol": 2.2}, "saddle_in_PBE0-D3(BJ)": {"imaginary_wavenumber_cm⁻¹": 955, "breaking": [{"bond": "C–H", "length_Å": 1.193, "order": 0.62}, {"bond": "S–C", "length_Å": 2.918, "order": 0.24}], "forming": [{"bond": "S–H", "length_Å": 1.986, "order": 0.21}], "moving_hydrogen's_intrinsic_charge_e": 0.25, "centre's_intrinsic_charge_e": 1.25, "atoms_Å": "Hf 0.000 0.000 0.000; C 1.864 -0.650 -2.450; N 1.678 -0.097 -1.136; C 2.904 0.420 -0.579; H 2.236 0.103 -3.160; H 0.921 -1.040 -2.838; H 2.592 -1.475 -2.446; H 2.737 0.802 0.434; H 3.679 -0.357 -0.501; H 3.317 1.240 -1.186; C -1.849 2.351 0.477; N -0.625 1.954 -0.170; C -0.084 3.006 -0.986; H -2.255 1.536 1.085; H -2.625 2.637 -0.248; H -1.707 3.218 1.145; H 0.158 3.906 -0.395; H -0.791 3.327 -1.766; H 0.831 2.675 -1.481; C -1.625 -2.537 -0.463; N -1.442 -1.156 -0.842; C -2.403 -0.730 -1.826; H -2.630 -2.716 -0.051; H -1.497 -3.214 -1.320; H -0.904 -2.827 0.305; H -2.256 0.323 -2.080; H -2.320 -1.312 -2.756; H -3.436 -0.846 -1.466; C 1.850 1.379 4.640; C 0.884 1.956 3.691; C -0.508 1.820 3.925; C 1.361 2.786 2.573; S 0.448 -0.558 2.274; H 2.782 1.095 4.157; H 1.429 0.531 5.177; H 2.075 2.165 5.379; H -0.571 0.818 3.282; H -0.802 1.544 4.934; H -1.154 2.541 3.430; H 0.699 2.686 1.708; H 1.314 3.834 2.905; H 2.386 2.559 2.291"}}, "rates": {"method": "Transition-state theory for this one path, with no tunnelling or recrossing. It's capped where the step or its reverse would outrun the collisions of hard spheres 5 Å across. It's the forward rate alone, in the high-pressure limit, so a small molecule at a reactor's pressure can be far slower, and a surface far faster. The rates aren't checked against measurements, and an error of 10 kJ/mol changes one 8-fold at 300 °C. The methods share their entropies, whose error can be tenfold too, and isn't in the spread.", "200 °C": {"log10_of_the_rate_per_s": {"ωB97M-V": -10.4, "PBE0-D3(BJ)": -8.7, "r²SCAN-D4": -6.6, "ωB97M(2)": -11.1, "CCSD(T)": -11.3}, "spread_across_methods_in_powers_of_ten": 4.7, "in_ωB97M-V": {"set_by": "the saddle", "ΔH_kJ_per_mol": 222, "log10_of_the_prefactor_of_exp(−ΔH/RT)_per_s": 14.2}}, "300 °C": {"log10_of_the_rate_per_s": {"ωB97M-V": -6.1, "PBE0-D3(BJ)": -4.6, "r²SCAN-D4": -2.9, "ωB97M(2)": -6.7, "CCSD(T)": -6.8}, "spread_across_methods_in_powers_of_ten": 3.8, "in_ωB97M-V": {"set_by": "the saddle", "ΔH_kJ_per_mol": 222, "log10_of_the_prefactor_of_exp(−ΔH/RT)_per_s": 14.2}}, "400 °C": {"log10_of_the_rate_per_s": {"ωB97M-V": -3.0, "PBE0-D3(BJ)": -1.8, "r²SCAN-D4": -0.4, "ωB97M(2)": -3.5, "CCSD(T)": -3.6}, "spread_across_methods_in_powers_of_ten": 3.3, "in_ωB97M-V": {"set_by": "the saddle", "ΔH_kJ_per_mol": 222, "log10_of_the_prefactor_of_exp(−ΔH/RT)_per_s": 14.2}}}, "species": [{"species": "Hf(NMe2)3(StBu)", "name": "(tert-butanethiolato)tris(dimethylamido)hafnium", "formula": "C10H27HfN3S", "spin": "singlet", "starts_relaxed": {"by the learned potential": 40, "by DFT, until clearly higher": 2}, "in_PBE0-D3(BJ)": {"bonds_to_the_centre": [{"ligand": "NMe2", "count": 2, "distances_Å": {"Hf–N": 2.019}, "bond_order": 0.99, "relaxed_force_constant_N_per_m": 312, "ligand's_intrinsic_charge_e": -0.31}, {"ligand": "NMe2", "count": 1, "distances_Å": {"Hf–N": 2.036}, "bond_order": 0.94, "relaxed_force_constant_N_per_m": 301, "ligand's_intrinsic_charge_e": -0.34}, {"ligand": "StBu", "count": 1, "distances_Å": {"Hf–S": 2.453}, "bond_order": 0.97, "relaxed_force_constant_N_per_m": 171, "ligand's_intrinsic_charge_e": -0.35}], "angles_degrees": {"N–Hf–N": [109, 110, 111], "N–Hf–S": [104, 111, 112]}, "centre's_charge_e": {"intrinsic": 1.28, "Bader": 2.38}, "dipole_moment_D": 2.28, "highest_filled_level_eV": -6.02, "orbital_gap_eV": 5.68, "zero_point_energy_kJ_per_mol": 965.0, "entropy_at_298_K_J_per_mol_K": 676, "strongest_harmonic_infrared_bands_[cm⁻¹,km/mol]": [[987, 330], [1292, 139], [2969, 398], [2975, 262], [3005, 180]], "atoms_Å": "Hf 0.000 0.000 0.000; C 1.779 0.257 -2.367; N 1.765 -0.119 -0.974; C 3.061 -0.524 -0.492; H 2.462 1.097 -2.559; H 0.783 0.568 -2.701; H 2.093 -0.576 -3.012; H 3.005 -0.811 0.559; H 3.451 -1.381 -1.057; H 3.797 0.288 -0.583; C -2.259 2.091 -0.365; N -0.847 1.807 -0.406; C -0.086 2.966 -0.806; H -2.833 1.208 -0.077; H -2.636 2.424 -1.343; H -2.491 2.886 0.359; H -0.196 3.791 -0.087; H -0.410 3.345 -1.786; H 0.979 2.732 -0.879; C -0.975 -2.515 -1.592; N -1.201 -1.515 -0.580; C -2.491 -1.657 0.053; H -1.018 -3.529 -1.171; H -1.728 -2.462 -2.391; H 0.009 -2.386 -2.048; H -2.613 -0.931 0.865; H -3.318 -1.514 -0.657; H -2.606 -2.652 0.504; C 1.907 1.896 2.405; C 0.756 1.272 3.180; C 1.202 0.951 4.600; C -0.439 2.212 3.204; S 0.259 -0.343 2.414; H 1.607 2.162 1.389; H 2.756 1.215 2.346; H 2.236 2.815 2.900; H 1.499 1.871 5.112; H 2.053 0.267 4.598; H 0.394 0.487 5.167; H -1.274 1.766 3.745; H -0.166 3.149 3.702; H -0.770 2.441 2.190"}}, {"species": "Hf(NMe2)3(SH)", "name": "tris(dimethylamido)(sulfanyl)hafnium", "formula": "C6H19HfN3S", "spin": "singlet", "starts_relaxed": {"by the learned potential": 32, "by DFT, until clearly higher": 2}, "in_PBE0-D3(BJ)": {"bonds_to_the_centre": [{"ligand": "NMe2", "count": 3, "distances_Å": {"Hf–N": 2.016}, "bond_order": 1.01, "relaxed_force_constant_N_per_m": 321, "ligand's_intrinsic_charge_e": -0.29}, {"ligand": "SH", "count": 1, "distances_Å": {"Hf–S": 2.485}, "bond_order": 0.88, "relaxed_force_constant_N_per_m": 163, "ligand's_intrinsic_charge_e": -0.43}], "angles_degrees": {"N–Hf–N": [108, 109, 111], "N–Hf–S": [106, 111, 112]}, "centre's_charge_e": {"intrinsic": 1.27, "Bader": 2.38}, "dipole_moment_D": 2.93, "highest_filled_level_eV": -6.24, "orbital_gap_eV": 5.85, "zero_point_energy_kJ_per_mol": 663.5, "entropy_at_298_K_J_per_mol_K": 586, "strongest_harmonic_infrared_bands_[cm⁻¹,km/mol]": [[984, 335], [1297, 155], [2973, 371], [2979, 218], [3016, 220]], "atoms_Å": "Hf 0.000 0.000 0.000; C -2.485 -1.128 -1.140; N -1.048 -1.287 -1.144; C -0.611 -2.333 -2.030; H -2.871 -0.885 -2.140; H -2.994 -2.039 -0.796; H -2.788 -0.310 -0.477; H -1.035 -3.306 -1.745; H 0.476 -2.428 -2.007; H -0.914 -2.140 -3.069; C 0.279 0.503 2.863; N -0.458 -0.319 1.929; C -1.391 -1.203 2.575; H 0.883 -0.103 3.552; H 0.962 1.181 2.337; H -0.389 1.132 3.466; H -1.928 -1.798 1.835; H -2.131 -0.647 3.167; H -0.882 -1.897 3.258; C 2.384 -0.080 -1.689; N 1.961 -0.322 -0.329; C 3.052 -0.675 0.539; H 1.528 0.178 -2.327; H 2.856 -0.966 -2.135; H 3.098 0.752 -1.757; H 2.693 -0.851 1.555; H 3.556 -1.592 0.201; H 3.813 0.117 0.581; S -0.652 2.350 -0.476; H -0.045 2.383 -1.676"}}, {"species": "Me2C=CH2", "name": "isobutene", "formula": "C4H8", "smiles": "C=C(C)C", "spin": "singlet"}], "run_times": ["search over shapes, conformers and spins, with the learned potential OrbMol-v2, 3 runs (12 to 42 atoms): 18 to 695 s each on 4 vCPUs (AMD EPYC, Intel Xeon).", "PBE0-D3(BJ) relaxations and vibrations, in the DFT code, 2 runs (30 to 42 atoms): 681 to 1,280 s each on 16 vCPUs (AMD EPYC).", "single points in four functionals, with PBE0's charges and bond orders, in the DFT code, 3 runs (30 to 42 atoms): 186 to 615 s each on 16 vCPUs (AMD EPYC).", "PBE0-D3(BJ) relaxations and vibrations, in the DFT code (12 atoms): 16 s on 4 vCPUs (AMD EPYC).", "single points in four functionals, with PBE0's charges and bond orders, in the DFT code (12 atoms): 53 s on 4 vCPUs (AMD EPYC).", "PBE0 single points without and with spin–orbit coupling, in the DFT code, 3 runs (30 to 42 atoms): 32 to 52 s each on 16 vCPUs (AMD EPYC).", "CCSD(T) in a triple-zeta basis, and MP2 in a quadruple-zeta one, in the DFT code, 3 runs (30 to 42 atoms): 67 to 216 s each on one H200.", "PBE0 single points without and with spin–orbit coupling, in the DFT code (12 atoms): 4 s on 4 vCPUs (AMD EPYC).", "CCSD(T) in a triple-zeta basis, and MP2 in a quadruple-zeta one, in the DFT code (12 atoms): 16 s on 8 vCPUs (AMD EPYC).", "search for the saddle point, with the learned potential OrbMol-v2 (42 atoms): 3,249 s on 4 vCPUs (AMD EPYC).", "PBE0-D3(BJ) saddle search and vibrations, in the DFT code (42 atoms): 2,922 s on 16 vCPUs (AMD EPYC)."]}